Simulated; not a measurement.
{"formula": "C15H17NO2", "space_group": "P-1", "property": "Bader charges", "method": {"name": "r²SCAN+rVV10, with Bader's analysis of the density", "program": "our DFT code", "known_error": "In our tests on over 100 crystals, our DFT code's and VASP's mean charges of an element differed by 0.01 e in the median, and by about 0.3 e at most, in perchlorates, where our DFT code's match a calculation with all the electrons."}, "notes": ["Sites are numbered by element in the order of the structure's list, and are given only where an element's atoms differ by 0.05 e or more.", "A Bader charge is not an oxidation state: in a salt it's usually smaller, and in an alloy it also counts how the atoms share the space.", "Our own script averages the atoms' charges, and gives any maximum of the density on a bond between two like atoms of a non-metal or metalloid to those atoms.", "The remaining notes are on the crystal's structure and ground state.", "In a crystal of molecules, the gap in r²SCAN+rVV10 was typically 35 to 45% narrower than by G₀W₀ in our tests."], "values": {"mean_charges_e": {"C": 0.16, "H": 0.08, "O": -1.24, "N": -1.33}, "charges_of_unlike_sites_e": {"C1": -0.04, "C2": 0.44, "C3": 0.89, "C4": 0.42, "C5": 0.05, "C6": -0.03, "C7": -0.05, "C8": 0.0, "C9": -0.05, "C10": 0.57, "C11": -0.03, "C12": -0.03, "C13": -0.06, "C14": 0.33, "C15": -0.02, "H1": 0.03, "H2": 0.02, "H3": 0.12, "H4": 0.01, "H5": 0.04, "H6": 0.02, "H7": 0.05, "H8": 0.08, "H9": 0.04, "H10": 0.04, "H11": 0.07, "H12": 0.1, "H13": 0.05, "H14": 0.01, "H15": 0.08, "H16": 0.01, "H17": 0.65}, "mean_basin_volumes_Å3": {"C": 9.7, "H": 6.1, "O": 16.2, "N": 10.6}}, "structure": {"cell": {"a": 7.172, "b": 7.13, "c": 13.165, "alpha": 92.18, "beta": 90.79, "gamma": 117.46}, "sites": [["C", "2i", 0.0529, 0.2329, 0.4127], ["C", "2i", 0.0999, 0.4875, 0.639], ["C", "2i", 0.1634, 0.83, 0.5723], ["C", "2i", 0.1808, 0.4254, 0.3757], ["C", "2i", 0.1841, 0.3394, 0.6674], ["C", "2i", 0.2161, 0.8776, 0.8816], ["C", "2i", 0.2207, 0.9982, 0.0648], ["C", "2i", 0.2244, 0.8501, 0.9935], ["C", "2i", 0.2295, 0.9718, 0.1687], ["C", "2i", 0.2331, 0.6795, 0.6007], ["C", "2i", 0.2386, 0.6753, 0.0296], ["C", "2i", 0.2418, 0.7959, 0.2039], ["C", "2i", 0.2463, 0.6478, 0.133], ["C", "2i", 0.2596, 0.7718, 0.316], ["C", "2i", 0.301, 0.4009, 0.7712], ["H", "2i", 0.0603, 0.1765, 0.6668], ["H", "2i", 0.1382, 0.9732, 0.8644], ["H", "2i", 0.1216, 0.134, 0.4373], ["H", "2i", 0.1925, 0.382, 0.8319], ["H", "2i", 0.2094, 0.1352, 0.0384], ["H", "2i", 0.1339, 0.725, 0.8394], ["H", "2i", 0.2257, 0.0882, 0.2233], ["H", "2i", 0.2402, 0.8934, 0.36], ["H", "2i", 0.2419, 0.5583, 0.9756], ["H", "2i", 0.2553, 0.5094, 0.159], ["H", "2i", 0.2907, 0.3421, 0.6084], ["H", "2i", 0.3476, 0.4794, 0.3681], ["H", "2i", 0.375, -0.0431, 0.8528], ["H", "2i", 0.3739, 0.2994, 0.7859], ["H", "2i", 0.4156, 0.7921, 0.3378], ["H", "2i", 0.4234, 0.5654, 0.7745], ["H", "2i", 0.503, 0.8479, 0.5443], ["O", "2i", 0.2901, 0.0028, 0.5351], ["O", "2i", 0.4352, 0.7247, 0.5871], ["N", "2i", 0.1084, 0.563, 0.3501]], "relaxed_in": "r²SCAN+rVV10", "starting_structure": "a measured one from the Crystallography Open Database"}, "ground_state": {"method": "r²SCAN+rVV10", "program": "our DFT code", "energy_above_hull_meV_per_atom": 147, "magnetic_order": "none"}, "notes_on_the_results": {"notes": ["The remaining notes are on the crystal's structure and ground state.", "Its volume ends 6% smaller than in the measured structure from which it began. The calculation leaves out thermal and zero-point expansion."]}, "run_times": {"this_property": ["Our DFT code, r²SCAN+rVV10 single point with Bader charges (70 atoms, 80 k-points): 28 s on 16 vCPUs (AMD EPYC)."]}}